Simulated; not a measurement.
{"material": "Pnma LaYO₃(100) on Fm-3m Au(110)", "what": "A dielectric film's permittivity, and the inverse capacitance of its ideal interface, calculated in r²SCAN+rVV10", "check_against_measurements": "The interface capacitance from this method failed its check against measurements, so it is only an ideal, abrupt interface's and shouldn't be taken for a real device's. On six measured capacitors it did worse than guessing, being about 60 m²/F too low for two of amorphous Al₂O₃, for which sapphire stood in, and from 7 too low to 9 too high for the others. The permittivities were far better than guessing, but also missed the bars that were set beforehand: the static one through a few crystals with soft modes, and the electronic one narrowly.", "cell": {"method": "Both lattices are from r²SCAN+rVV10 in VASP, and the electrode is strained to fit the film. This is the pair's smallest fit, whose faces needn't be those that would grow. The learned potential PET-MAD, with D3's dispersion, relaxed 32 placings and chose the endings and how the two lie. r²SCAN+rVV10 in our DFT code then relaxed the stack to 0.01 eV/Å, within any symmetry that it nearly had, and with the electrode's last 3 Å held where that potential left it. The DFT runs have no spin. It wasn't searched for unstable modes, and nothing tests whether the two would react.", "film": {"bulk_lattice_lengths_A": [6.075, 8.487, 5.868], "atoms": 80, "thickness_between_outer_atoms_A": 22.8, "plane_at_the_interface_before_relaxing": "2 O"}, "electrode": {"bulk_lattice_lengths_A": [4.112, 4.112, 4.112], "atoms": 28, "thickness_between_outer_atoms_A": 8.3, "plane_at_the_interface_before_relaxing": "4 Au", "strain_in_the_plane": "+3.2% and +0.9%"}, "shortest_distance_across": "2.15 Å, from the electrode's Au to the film's O"}, "definitions": "The permittivity is along the film's normal. For a film of thickness t, 1/C per area is t/(ε ε₀) plus this one interface's inverse capacitance, and a capacitor's other interface adds its own. t counts from where the film would begin if all its atoms had the density of its middle, and each Å by which that plane is moved into the film adds 11.29/ε m²/F. A negative value only means that the film acts thinner than t. The added oxide thickness is the same quantity in Å of SiO₂. The electrode's imperfect screening is included. A small part of that, the Fermi level's rise within its bands, was worked out from its levels outside the program. Here t counts from 1.35 Å above the electrode's highest atom. Our DFT code's own output counts t from the input's dielectric_boundary, midway between the two sides, and lacks that small part, so it prints another value.", "with_relaxed_ions": {"method": "r²SCAN+rVV10, on 5×3 k-points with 0.15 eV of Gaussian smearing. A charged sheet over the film draws in 3×10¹² electrons per cm², and the values come from a straight line through the potential's change in the film. The ions relax in its field, at 0 K, with the film free along its normal and in shear but clamped in its plane. Constant forces cancel those that the first relaxation left.", "program": "Our DFT code (PAW, 500 eV)", "known_error": "The permittivity was a median of 4% from measurements at room temperature, on 39 crystals, but four of the five measured above 30 came out 18 to 110% too high. The inverse capacitance failed its check, and in trials on about 40 stacks a thicker film, a tighter relaxation or an electrode's finer k-mesh moved it by up to 0.8 m²/F, but for one that then fell into another structure.", "warnings": ["Some of these results are doubtful; see the notes after them."], "errors_from_the_lines_bend_and_any_leak_alone": {"permittivity": 2.0, "inverse_capacitance_m2_per_F": 0.3}, "static_permittivity": 27.2, "inverse_interface_capacitance_m2_per_F": 1.0, "added_oxide_thickness_A": 0.3, "notes_on_the_results": {"warnings": ["The gate stack's results may be inaccurate because the permittivity varies by 5.8% near the middle of the film. Use a thicker film of one material."]}}, "with_frozen_ions": {"method": "r²SCAN+rVV10, on 5×3 k-points with 0.15 eV of Gaussian smearing. A charged sheet over the film draws in 3×10¹² electrons per cm², and the values come from a straight line through the potential's change in the film. The ions are frozen.", "program": "Our DFT code (PAW, 500 eV)", "known_error": "The permittivity was 5% too high on average, against 36 measured crystals. This inverse capacitance wasn't compared with measurements. A k-mesh twice as fine moved it by up to 0.3 m²/F on ten electrodes. VASP repeated it within 0.5 on five of the six stacks that had a value in both codes.", "errors_from_the_lines_bend_and_any_leak_alone": {"permittivity": 0.005, "inverse_capacitance_m2_per_F": 0.04}, "electronic_permittivity": 4.32, "inverse_interface_capacitance_m2_per_F": 0.9, "added_oxide_thickness_A": 0.3}, "bulk_crystal": {"method": "The dielectric response of the film's bulk crystal in r²SCAN+rVV10, along the film's normal, at 0 K and in a fixed cell", "program": "our DFT code", "known_error": "Against measurements, the electronic value was 5% too high on average (41 crystals). The static one was a median of 5% off (43), but up to 60% too high where a mode is soft, and over three times too high in rutile.", "warnings": ["Some of these results are doubtful; see the notes after them."], "pressure_at_this_lattice_GPa": 0.1, "static_permittivity": 27.6, "electronic_permittivity": 4.32, "notes_on_the_results": {"warnings": ["The static dielectric tensor may be off by 0.3% because a polar mode is soft. Rerun with .accuracy('high') and without any SCF tolerance, then compare the two tensors."]}}, "structure": {"about": "As relaxed above. The first 80 atoms are the film's.", "cell_in_the_plane_A": [[5.868, 0.0], [0.0, 8.487]], "symbols": "O O O La Y Y La O O O O O O La Y Y La O O O O O O La Y Y La O O O O O O La Y Y La O O O O O O La Y Y La O O O O O O La Y Y La O O O O O O La Y Y La O O O O O O La Y Y La O O O Au Au Au Au Au Au Au Au Au Au Au Au Au Au Au Au Au Au Au Au Au Au Au Au Au Au Au Au", "positions_A": "5.10 4.10 39.17; 5.10 0.15 39.17; 2.27 2.13 38.75; 5.79 6.37 38.50; 3.08 0.11 38.34; 3.08 4.15 38.34; 0.04 2.13 38.22; 3.52 6.37 38.17; 1.26 4.86 37.16; 1.26 7.88 37.16; 3.99 3.71 36.46; 3.99 0.54 36.46; 0.76 2.13 35.77; 2.78 6.37 35.69; 0.01 0.02 35.38; 0.01 4.23 35.38; 3.01 2.13 35.01; 5.13 6.37 35.16; 1.76 4.85 34.14; 1.76 7.89 34.14; 4.74 3.67 33.50; 4.74 0.59 33.50; 2.17 2.13 32.68; 0.11 6.37 32.66; 2.94 -0.01 32.31; 2.94 4.26 32.31; 5.77 2.13 32.01; 3.71 6.37 31.98; 1.13 4.85 31.14; 1.13 7.89 31.14; 4.06 3.66 30.46; 4.06 0.59 30.46; 0.76 2.13 29.65; 2.83 6.37 29.58; 0.00 0.00 29.28; 0.00 4.25 29.28; 3.02 2.13 28.98; 5.10 6.37 28.91; 1.81 4.83 28.10; 1.81 7.91 28.10; 4.74 3.67 27.42; 4.74 0.59 27.42; 2.17 2.13 26.60; 0.09 6.37 26.54; 2.93 0.01 26.24; 2.93 4.25 26.24; 5.77 2.13 25.94; 3.69 6.37 25.88; 1.12 4.83 25.06; 1.12 7.91 25.06; 4.06 3.66 24.39; 4.06 0.59 24.39; 0.76 2.13 23.56; 2.83 6.37 23.50; 0.00 0.01 23.21; 0.00 4.24 23.21; 3.03 2.13 22.90; 5.10 6.37 22.83; 1.80 4.83 22.02; 1.80 7.91 22.02; 4.71 3.66 21.37; 4.71 0.59 21.37; 2.17 2.13 20.48; 0.06 6.37 20.47; 2.93 0.02 20.16; 2.93 4.24 20.16; 5.74 2.13 19.85; 3.65 6.37 19.79; 1.07 4.77 19.04; 1.07 7.97 19.04; 4.13 3.63 18.33; 4.13 0.63 18.33; 0.68 2.13 17.45; 2.96 6.37 17.43; 0.06 8.43 17.17; 0.06 4.31 17.17; 2.91 2.13 16.88; 5.18 6.37 17.00; 2.13 4.44 16.37; 2.13 8.30 16.37; 1.68 0.01 6.00; 3.15 6.37 7.16; 1.68 0.01 8.76; 3.15 6.37 10.09; 1.71 0.01 11.55; 3.28 6.37 12.98; 1.79 8.43 14.24; 1.68 4.25 6.00; 3.15 2.13 7.16; 1.68 4.25 8.76; 3.16 2.13 10.10; 1.71 4.24 11.55; 3.24 2.13 13.02; 1.79 4.31 14.24; 4.62 0.01 6.00; 0.21 6.37 7.16; 4.62 0.01 8.76; 0.23 6.37 10.09; 4.65 0.01 11.49; 0.26 6.37 13.01; 4.72 0.05 14.25; 4.62 4.25 6.00; 0.21 2.13 7.16; 4.62 4.25 8.76; 0.23 2.13 10.11; 4.65 4.25 11.49; 0.31 2.13 13.06; 4.72 4.20 14.25"}, "run_times": ["structure search with the learned potential PET-MAD and D3 (108 atoms): 125 s on 16 vCPUs (AMD EPYC).", "r²SCAN+rVV10 relaxation of the stack in our DFT code (108 atoms): 359 s on 16 vCPUs (AMD EPYC).", "r²SCAN+rVV10 gating of the stack with frozen ions in our DFT code (108 atoms): 522 s on 16 vCPUs (AMD EPYC).", "r²SCAN+rVV10 gating of the stack with relaxed ions in our DFT code (108 atoms): 1,479 s on 32 vCPUs (AMD EPYC).", "r²SCAN+rVV10 dielectric response of the bulk crystal in our DFT code (20 atoms): 136 s on 16 vCPUs (AMD EPYC)."]}